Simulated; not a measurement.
{"formula": "V2Co3Ga2", "space_group": "R-3m", "property": "magnetic moments under pressure", "method": {"name": "r²SCAN, from cells of slightly less and more volume with the shape and atoms relaxed, at 0 K", "program": "dft", "known_error": "In our tests of r²SCAN on three strongly magnetic metals, the net moment's fall with pressure was within 12% of the measured one in two of them, but three times too small in YFe₂, and in 29 crystals whose d ln m/d ln V was 1 or more, another meta-GGA found no magnetic order in half, and typically differed by a factor of two in the rest."}, "notes": ["The remaining notes are on the crystal's structure and ground state.", "r²SCAN puts the magnetic metals Cr, Fe and Co too low in energy beside many of their compounds, so one that has been made can seem unstable, most of all where that element is among its competing phases.", "r²SCAN can give a metal moments that are too large, or that the real one lacks, and can choose the wrong order."], "structure": {"cell": {"a": 4.02, "c": 19.165}, "sites": [["V", "6c", 0, 0, 0.3827], ["Co", "3a", 0, 0, 0], ["Co", "6c", 0, 0, 0.2609], ["Ga", "6c", 0, 0, 0.1302]], "relaxed_in": "r²SCAN", "starting_structure": "a calculated one from the Alexandria database"}, "values": {"log_moment_slope_with_log_volume": 2.94, "hydrostatic_bulk_modulus_GPa": 171}, "ground_state": {"method": "r²SCAN", "program": "dft", "energy_above_hull_meV_per_atom": 128, "magnetic_order": "ferrimagnetic"}, "notes_on_the_results": {"notes": ["With 2% less and more volume (steps of 0.02 in ln V), and the shape and atoms relaxed, in the same magnetic order, the pressure changes by +3.59 and −3.24 GPa, which is a bulk modulus of 171 GPa. Each 1% of volume changes a by 0.32% and c by 0.35%.", "The integral of the spin density's size, which is 0.47 μB per atom, changes by −5.38% when squeezed and by +6.39% when stretched, so d ln m/d ln V is 2.94. The net moment changes by −0.014 and +0.013 μB per formula unit."]}, "run_times": {"this_property": ["r²SCAN relaxation in a fixed cell, 5 runs (7 atoms, 1,323 k-points, spin-polarised): from 9 s (2 steps) to 37 s (4 steps) on 16 vCPUs, summing to 93 s."]}}